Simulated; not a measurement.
{"formula": "Hf3MoZn2", "space_group": "Cmmm", "property": "Bader charges", "method": {"name": "r²SCAN, with Bader's analysis of the density", "program": "our DFT code", "known_error": "In our tests on over 100 crystals, our DFT code's and VASP's mean charges of an element differed by 0.01 e in the median, and by about 0.3 e at most, in perchlorates, where our DFT code's match a calculation with all the electrons."}, "notes": ["Sites are numbered by element in the order of the structure's list, and are given only where an element's atoms differ by 0.05 e or more.", "A Bader charge is not an oxidation state: in a salt it's usually smaller, and in an alloy it also counts how the atoms share the space.", "Our own script averages the atoms' charges, and gives any maximum of the density on a bond between two like atoms of a non-metal or metalloid to those atoms.", "Electrons between the atoms, as in an electride, count as an atom's unless the density has a maximum there.", "The values leave out spin–orbit coupling."], "structure": {"cell": {"a": 4.693, "b": 14.14, "c": 6.526}, "sites": [["Hf", "4k", 0, 0, 0.2469], ["Hf", "8n", 0, 0.3315, 0.2426], ["Mo", "4i", 0, 0.1626, 0], ["Zn", "2b", 0.5, 0, 0], ["Zn", "2c", 0.5, 0, 0.5], ["Zn", "4j", 0, 0.1663, 0.5]], "relaxed_in": "r²SCAN", "starting_structure": "a calculated one from the Alexandria database"}, "values": {"mean_charges_e": {"Hf": 1.17, "Mo": -1.42, "Zn": -1.04}, "charges_of_unlike_sites_e": {"Zn1": -0.9, "Zn2": -1.18, "Zn3": -1.04}, "mean_basin_volumes_Å3": {"Hf": 15.8, "Mo": 22.7, "Zn": 19.1}}, "ground_state": {"method": "r²SCAN", "program": "our DFT code", "energy_above_hull_meV_per_atom": 5, "magnetic_order": "none"}, "run_times": {"this_property": ["Our DFT code, r²SCAN single point with Bader charges (12 atoms, 432 k-points): 23 s on 16 vCPUs (AMD EPYC)."]}}